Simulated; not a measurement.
{"formula": "Ta2V4C3S3", "space_group": "C2/c", "property": "relaxed structure and formation energy", "method": {"name": "r²SCAN", "program": "dft", "known_error": "On magnetic metals in our tests, it missed measured formation enthalpies by 0.08 eV per atom and volumes by 2% on average. Its competing phases and elements may have used any of our builds. Put on one zero, their energies agreed within 0.13 meV per atom in nine of ten, but about one magnetic run in fifty ended in another state."}, "notes": ["A learned potential took the relaxation's first steps, and DFT finished it. No distortion of lower symmetry was looked for, except any that an order of spins or orbitals brings, so the crystal may be unstable against one.", "The values with spin–orbit coupling rest on a further run, with no atom moved and the spins started along c. All the others leave it out.", "The hull is built from a list of measured and predicted phases of these elements, in the same method. Most of those were relaxed by a learned potential and then loosely by DFT, which in a few left the potential's cell as it was.", "In our tests the cohesive energies of 22 transition metals missed by 0.4 eV per atom on average, and a compound carries its elements' errors in proportion.", "The states at the Fermi level are averaged over about 0.1 eV.", "A label such as V1 counts that element's sites, in the structure's order.", "Our list of phases has no other structure of this formula, so none was compared.", "r²SCAN can give a metal moments that are too large, or that the real one lacks, and can choose the wrong order."], "structure": {"cell": {"a": 9.641, "b": 5.559, "c": 11.539, "beta": 106.22}, "sites": [["Ta", "8f", 0.0535, 0.086, 0.9011], ["V", "8f", 0.1141, 0.4229, 0.0922], ["V", "8f", 0.216, 0.4127, 0.4082], ["C", "4c", 0.25, 0.25, 0], ["C", "8f", 0.0827, 0.2481, 0.5001], ["S", "4e", 0, 0.567, 0.25], ["S", "8f", 0.1741, 0.0912, 0.2497]], "relaxed_in": "r²SCAN", "before_relaxation": {"source": "a calculated one from the Open Quantum Materials Database", "space_group": "C2/c", "cell": {"a": 9.557, "b": 5.51, "c": 11.546, "beta": 106.11}, "sites": [["Ta", "8f", 0.052, 0.0848, 0.8997], ["V", "8f", 0.1139, 0.4219, 0.0903], ["V", "8f", 0.217, 0.4132, 0.4093], ["C", "4c", 0.25, 0.25, 0], ["C", "8f", 0.0841, 0.2533, 0.5], ["S", "4e", 0, 0.5645, 0.25], ["S", "8f", 0.1762, 0.0927, 0.2509]]}}, "values": {"formation_energy_eV_per_atom": -0.862, "energy_above_hull_meV_per_atom": 128, "cohesive_energy_eV_per_atom": 6.39, "band_gap_eV": 0.0, "states_at_fermi_level_per_eV_per_atom": 0.51, "unenhanced_sommerfeld_coefficient_mJ_per_K2_per_mol_of_atoms": 1.21, "density_g_per_cm3": 7.81, "volume_Å3_per_atom": 12.37, "magnetic_order": "antiferromagnetic", "kind_of_order_is_decided_in_this_method": true, "net_moment_μB_per_formula_unit": 0.0, "formation_energy_with_spin_orbit_eV_per_atom": -0.86, "band_gap_with_spin_orbit_eV": 0.0, "states_at_fermi_level_with_spin_orbit_per_eV_per_atom": 0.52, "dimensions_of_bonding": 3, "is_polar": false, "nearest_neighbours_Å": {"V–C": 2.09, "Ta–C": 2.12, "V–S": 2.51}, "neighbours": {"Ta": "3 C (1 at 2.12 and 2 at 2.16 Å), 3 S (2 at 2.55 and 1 at 2.58 Å), 8 V (2 at 2.82 to 2.83 and 6 at 3.17 to 3.28 Å) and 2 Ta at 2.91 and 3.35 Å [TaC₃S₃ octahedron, angles 82 to 97°]", "V1 and V2": "3 C at 2.09 to 2.13 Å, 3 S at 2.51 to 2.55 Å, 5 V (2 at 2.72 to 2.74 and 3 at 3.18 to 3.28 Å) and 4 Ta (1 at 2.82 to 2.83 and 3 at 3.17 to 3.28 Å) [VC₃S₃ octahedron, angles 77 to 100°]", "C1": "2 Ta at 2.12 Å and 4 V at 2.13 Å", "C2": "4 V (2 at 2.09 and 2 at 2.13 Å) and 2 Ta at 2.16 Å", "S1 and S2": "4 V at 2.51 to 2.55 Å and 2 Ta at 2.55 to 2.58 Å"}, "lowest_mixture_of_other_formulas": [{"formula": "VS", "space_group": "P6_3/mmc", "share_of_atoms": 0.5, "formation_energy_eV_per_atom": -1.319, "structure_is_from": "the Materials Project"}, {"formula": "TaC", "space_group": "Fm-3m", "share_of_atoms": 0.333, "formation_energy_eV_per_atom": -0.688, "structure_is_from": "the Materials Project"}, {"formula": "V6C5", "space_group": "P3_112", "share_of_atoms": 0.153, "formation_energy_eV_per_atom": -0.662, "structure_is_from": "the Materials Project"}, {"formula": "C", "share_of_atoms": 0.014}], "energy_above_that_mixture_meV_per_atom": 128}, "notes_on_the_results": {"notes": ["Through its 3 C and 3 S, Ta shares a face with 1 Ta, edges with 1 Ta and 8 V, and corners with 1 Ta (Ta–C–Ta 180°) and 8 V. Through its 3 C and 3 S, each V shares a face with 1 V, edges with 4 Ta and 5 V, and corners with 4 Ta and 5 V (V–C/S–V 140 to 180°).", "The formation energy is relative to bcc Ta, bcc V, graphite and orthorhombic S₈."]}, "run_times": {"relaxation_and_ground_state": ["The learned potential PET-OMat, first guess at the structure, which DFT may not use (24 atoms): 11 s on 4 vCPUs (AMD EPYC).", "r²SCAN single point, 2 runs (24 atoms, spin-polarised): 53 s (36 k-points) and 63 s (32 k-points) on 4 vCPUs (Intel Xeon).", "r²SCAN single point, 57 runs: from 12 s (24 atoms, 144 k-points, light settings) to 4.3 min (24 atoms, 144 k-points, spin-polarised, light settings) on 16 vCPUs, summing to 94 min.", "r²SCAN relaxation, 5 runs (24 atoms, 144 k-points, spin-polarised): from 93 s (8 steps) to 4.0 min (7 steps) on 16 vCPUs (Intel Xeon), summing to 12 min.", "r²SCAN single point, 2 runs (24 atoms, 144 k-points, spin-polarised, light settings): 86 to 91 s each on 16 vCPUs (Intel Xeon).", "r²SCAN single point with band energies (24 atoms, 288 k-points, bands at 219 k-points, spin-polarised): 3.5 min on 16 vCPUs (Intel Xeon).", "r²SCAN single point with density of states (24 atoms, 81 k-points, 648-point k-mesh for the density of states, spin-polarised): 81 s on 16 vCPUs (Intel Xeon).", "r²SCAN+SOC single point with density of states (24 atoms, 81 k-points, 648-point k-mesh for the density of states): 5.6 min on 16 vCPUs (Intel Xeon).", "Together these used 32 vCPU-hours."]}}